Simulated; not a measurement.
{"formula": "MgSnN2", "space_group": "I-42d", "property": "point defect", "of": {"defect": "Mg vacancy"}, "method": {"name": "r²SCAN supercell at one k-point, searched from several starting structures in PBEsol, corrected for its size, and set against HSE06's band edges", "program": "VASP 6.6.1, with our DFT code for the band edges and the permittivity, and pydefect 0.10.1 for the correction"}, "notes": ["Charges from +4 to −2 were calculated, in a supercell of 64 atoms whose images lie 9.7 Å apart. There, at one mean-value k-point, away from Γ, VASP relaxed 45 defect structures with PBEsol, and then, with r²SCAN, the best at each charge that the defect held. A relaxation stops, often at its first step in the second functional, once it is predicted to gain under 4 meV more in the first or 8 meV in the second, and that gain is counted. One that runs out of steps may have up to 50 meV left. The size correction (after Kumagai and Oba) uses a static permittivity of 9.3 to 10.2 by axis.", "At a charge of 0 or above, the vacancy's holes can bond the anions around it in many ways. So further starting structures brought those anions together, or moved one towards the empty site. The most promising new structures, if any, were also relaxed in r²SCAN, and count where it finds them clearly lower. A still lower one isn't ruled out.", "The remaining notes are on the crystal's structure and ground state.", "The gap in r²SCAN is typically 20 to 30% too narrow, by our tests."], "caution": "Some of these results are doubtful; see the notes after them.", "structure": {"cell": {"a": 4.83, "c": 9.564}, "sites": [["Mg", "4a", 0, 0, 0], ["Sn", "4b", 0, 0, 0.5], ["N", "8d", 0.254, 0.25, 0.125]], "relaxed_in": "r²SCAN", "starting_structure": "a calculated one from the Open Quantum Materials Database"}, "values": {"host_band_gap_eV": 2.18, "stable_charges": null, "transition_levels": [{"charges": "+3/+2", "above_valence_band_eV": 0.32, "below_conduction_band_eV": 1.86}, {"charges": "+2/0", "above_valence_band_eV": null, "below_conduction_band_eV": null}, {"charges": "0/-1", "above_valence_band_eV": null, "below_conduction_band_eV": null}, {"charges": "-1/-2", "above_valence_band_eV": 1.77, "below_conduction_band_eV": 0.41}], "formation_energy_with_fermi_level_at_valence_band_top_eV": {"+4": 3.16, "+3": 2.95, "+2": 3.27, "+1": 5.02, "0": null, "-1": 7.16, "-2": 8.92}, "formation_energy_with_fermi_level_in_mid_gap_eV": null, "growth_for_these_energies": {"chemical_potentials_from_elements_at_0_K_eV": {"Mg": -1.35}, "in_equilibrium_with": ["elemental Sn", "solid Mg₃N₂ from the Materials Project"]}, "unpaired_electrons": {"+3": 1, "+2": 0, "0": 0, "-1": 1, "-2": 0}}, "ground_state": {"method": "r²SCAN", "program": "our DFT code", "energy_above_hull_meV_per_atom": 21, "magnetic_order": "none"}, "notes_on_the_results": {"notes": ["Aligned by the mean electrostatic potential, HSE06's valence-band top lies 0.54 eV below r²SCAN's, and its conduction-band bottom 0.12 eV above r²SCAN's, whose gap is 1.51 eV with the supercell's settings. These values leave out spin–orbit coupling, which hardly changes the ground state's gap. Unless it is said below, a deep level stays put while those edges move, so its depth changes by that edge's shift.", "At a charge of −2, its 4 nearest N (at first 2.10 Å away) move about 0.15 Å outwards. At a charge of −1, with one unpaired electron and 64% of the atoms' spin on one N, its 4 nearest N (at first 2.10 Å away) move about 0.2 Å outwards. At a charge of +2, one N atom nearby moves 2.3 Å, into the empty site, and then has 2 N at 1.29 to 1.43 Å, while one other N atom moves 2.2 Å towards the site, and 4 atoms have between them formed 3 N–N bonds of 1.29 to 1.43 Å. At a charge of +3, with one unpaired electron and 65% of the atoms' spin on four N and two Sn, one N atom nearby moves 2.4 Å, into the empty site, and then has 2 N at 1.29 to 1.42 Å, while one other N atom moves 2.1 Å towards the site, and 4 atoms have between them formed 3 N–N bonds of 1.29 to 1.42 Å.", "At a charge of +4 it or the atoms near it can rearrange, but the best such structure that was found misses being stable by 0.21 eV where it comes nearest: one N atom nearby moves 2.7 Å, into the empty site, and then has 3 N at 1.39 Å.", "By these energies the crystal can't form from N₂ at 1000 K and 1 bar (−1.03 eV for N), so the growth that needs the least of that gas is taken, whether or not it is the best.", "The following capture's numbers are only for information, and aren't settled, since the energy of one of its two charges isn't. At a charge of 0 the defect can capture an electron from the conduction-band bottom, which frees 1.13 eV. The atoms then rearrange, by 10.3 amu^½ Å in mass-weighted distance, and give 1.99 eV to phonons, which is more than that, so it gives off no light. An atom moves by 1.5 Å or more, so that distance is too long if a like site lies nearer. By the forces that set off that motion, the phonons' mean energy is 13 meV, and so the Huang–Rhys factor is 154. The two states' parabolas cross 0.09 eV up, which is the classical barrier to capture without light. Any error in HSE06's gap passes into these energies. This capture is at the level (0/−1), 1.04 eV above the valence-band top and 1.13 eV below the conduction-band bottom. That isn't among the levels above, since the state at a charge of 0 misses being stable by 0.25 eV where it comes nearest. In that state, one N atom nearby moves 1.5 Å towards the site, and then has 1 N at 1.13 Å, while one other N atom moves 1.5 Å towards the site.", "The closed shell at a charge of 0 came out unstable beside a stable open one, from whose structure it wasn't started. So a lower form or spin of it may have been missed, and its energy and levels aren't settled. That charge may be the lowest in mid-gap, so the energy there isn't settled.", "These numbers aren't settled, and are only for information. The charges that came out stable are +3, +2, −1 and −2. With the Fermi level at the valence-band top, the formation energy came out at 6.11 eV at a charge of 0. Counted from the valence-band top, the runs put the level (+2/−1) at 1.30 eV. In mid-gap the formation energy came out at 5.44 eV.", "The size correction reaches 2.3 eV, so the energy at a charge of +4 is less sure. The level (+3/+2) lies inside r²SCAN's own valence band, and would leave the gap if it moved with that edge to HSE06's. Only the nearest neighbours are listed, so longer bonds may be left out.", "The remaining notes are on the crystal's structure and ground state.", "The crystal lies 21 meV per atom above another structure of this formula, one from the Materials Project in space group Pna2_1."], "on_the_method": {"known_error": "This sort of defect wasn't checked systematically, but donors' levels deeper than 0.1 eV were 0.4 eV from measured ones on average, and anion vacancies' 0.6 eV; formation energies were 0.5 eV off for Schottky and Frenkel pairs, nearly all in halides, and a like calculation of neutral oxygen vacancies was 0.8 eV off."}}, "run_times": {"this_property": ["Our DFT code, HSE06 single point (8 atoms, 147 k-points): 7.6 min on 16 vCPUs (AMD EPYC).", "Our DFT code, r²SCAN single point with band energies (8 atoms, 6×6×6 k-mesh, bands at 4 k-points): 8 s on 4 vCPUs (AMD EPYC).", "Our DFT code, r²SCAN DFPT Γ-point phonons, permittivity and Born charges with their ground state (8 atoms, 200 k-points, further k-points of its own for the field's response): 28 s on 16 vCPUs (AMD EPYC).", "pydefect, finite-size charge corrections, 54 runs: 2 to 5 s each on 4 vCPUs, summing to 2.2 min.", "Its runs, timed or not, include those on the perfect crystal, and any on an element, but not those behind its hull of competing phases."]}}